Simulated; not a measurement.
{"material": "amorphous As₃₄Ge₂₉Te₃₇", "family": "selector and phase-change alloys", "design": {"base": "Ge", "second": "Te", "second_percent": 37, "third": "As", "third_percent": 34, "fourth": null, "fourth_percent": 0}, "nominal_atomic_percent": {"As": 34.0, "Ge": 29.0, "Te": 37.0}, "method": "One cell of this glass, which learned potentials quenched from the melt and DFT then relaxed. One cell's values scatter about the glass's. The melts were cooled under a load, which was chosen to bring six trial glasses near their measured densities. So fast a quench leaves more disorder than a real glass has, and the composition may really crystallise or unmix. VASP then calculated the cells in r²SCAN+rVV10 at one k-point, without spin. A cell counts as relaxed if no force is over 0.15 eV/Å. A learned potential proposes how the ions follow a strain or a field, and directions in which it slides are pinned. That can leave one cell's modulus a fifth too high. The moduli are Voigt's averages, an upper bound. Neighbours are counted within 0.4 Å of the sum of their covalent radii but not across four-membered rings, and their means are over the atoms. The mean bond length averages each kind of bond's median. The formation energy is from the elements' crystals and molecules, whose runs had their own cutoff and k-meshes, with no correction. The electrons' responses are plain r²SCAN's. The spectrum is of independent electrons on a finer mesh, with the empty bands raised by HSE06's shift. Tauc's line is fitted where α is 100,000 to 400,000 per cm. The index is at 1550 nm, from that spectrum alone. The index leaves out the defects' absorption, below the Tauc gap or under 0.25 eV in r²SCAN. A nearly gapless cell's index can be a fifth from the others'.", "check_against_measurements": {"summary": "Against measurements on chalcogenide films and glasses, this method's mean error, and its root-mean-square error in a change, were: density 3% low and 4% (32 cases, and 1 with no value); Young's modulus 14% low and 20% (32 cases); index 7% high and 11% (18 cases); dielectric constant κ 4% high and 24% (8 cases, and 2 with no value); Tauc gap 22% low and 29% (27 cases). Over amorphous materials of all sorts, they were 1% high and 2% for 50 bond lengths, and 1% high and 13% for 53 coordination numbers. Between like materials the Tauc gap did no better than predicting no change. There were too few cases to judge dielectric constant κ. No formation energy or thermal conductivity was compared.", "properties": {"density": {"bar": "met", "least_change_taken_as_resolved": "10%"}, "Young's modulus": {"bar": "missed, with an error in a change of 20%, against a bar of 13% and 44% for predicting no change", "least_change_taken_as_resolved": "22%"}, "refractive index": {"bar": "missed, with an error in a change of 11%, against a bar of 3.5% and 22% for predicting no change", "least_change_taken_as_resolved": "13%"}, "mean bond length": {"bar": "missed, with an error in a change of 2.7% among films, against a bar of 2% and 22% for predicting no change", "least_change_taken_as_resolved": "4%"}, "mean coordination number": {"bar": "missed, with an error in a change of 13% (15% among films), against a bar of 10% and 69% for predicting no change", "least_change_taken_as_resolved": "17%"}}, "failed": {"Tauc gap, between like materials": "an error in a change of 29%, against a bar of 9% and 24% for predicting no change"}}, "atoms_in_the_cell": {"As": 34, "Ge": 29, "Te": 37}, "density_g_per_cm3": 5.197, "youngs_modulus_gpa": 26.936, "mean_coordination": 2.94, "mean_bond_length_angstrom": 2.584, "formation_energy_ev_per_atom": 0.074, "static_dielectric_constant": 18.989, "refractive_index": 4.105, "tauc_gap_ev": 0.738, "bulk_modulus_gpa": 19.095, "shear_modulus_gpa": 10.648, "electronic_dielectric_constant": 13.977, "hse06_gap_between_levels_at_gamma_ev": 0.625, "failures": [], "structure_from_the_learned_potential": {"cubic_cell_side_angstrom": 14.4, "positions_angstrom": {"As": [[5.968, 2.141, 3.408], [4.916, 0.346, 10.871], [11.569, 12.271, 5.744], [11.891, 0.286, 5.529], [2.776, 4.637, 3.114], [9.863, 3.756, 8.867], [5.809, 10.406, 5.341], [6.208, 4.45, 4.236], [14.068, 4.267, 8.992], [7.728, 1.697, 6.259], [12.108, 13.326, 9.428], [3.96, 11.749, 11.578], [6.232, 8.016, 4.986], [3.928, 4.18, 5.284], [9.054, 12.19, 0.621], [3.639, 9.35, 10.901], [0.434, 13.028, 0.907], [1.686, 3.673, 7.688], [4.135, 1.702, 4.998], [13.902, 6.384, 7.748], [5.334, 11.482, 13.609], [4.048, 10.477, 7.052], [8.435, 4.034, 6.842], [5.616, 7.861, 2.541], [11.414, 8.789, 6.211], [13.181, 6.189, 3.397], [10.5, 12.111, 7.964], [6.52, 11.727, 9.982], [0.014, 12.728, 8.74], [9.82, 6.235, 8.947], [1.041, 5.42, 10.741], [8.164, 0.483, 8.382], [8.04, 0.078, 11.977], [7.321, 1.519, 13.846]], "Ge": [[4.068, 9.252, 1.006], [0.924, 11.754, 2.909], [12.562, 4.825, 14.399], [9.488, 0.555, 4.983], [11.052, 7.596, 1.535], [1.559, 11.8, 12.231], [11.507, 6.423, 7.14], [4.716, 5.127, 10.101], [5.263, 9.803, 9.088], [7.716, 12.245, 12.959], [7.998, 10.971, 6.453], [14.009, 9.723, 3.258], [8.982, 6.404, 12.613], [0.171, 5.709, 5.437], [6.711, 6.564, 10.886], [8.35, 4.788, 2.045], [7.976, 14.312, 1.282], [2.718, 1.373, 10.415], [0.706, 7.58, 2.62], [2.863, 3.763, 11.089], [0.712, 1.719, 14.087], [0.097, 10.83, 14.087], [4.97, 5.512, 2.394], [13.857, 11.931, 6.486], [8.004, 7.301, 1.999], [11.098, 13.097, 14.023], [6.957, 12.792, 7.822], [6.546, 1.841, 9.667], [4.953, 1.122, 13.234]], "Te": [[4.121, 13.544, 0.374], [1.028, 13.323, 4.987], [11.614, 10.066, 2.457], [4.389, 13.056, 7.304], [2.85, 6.627, 9.059], [8.97, 8.595, 14.312], [11.249, 9.684, 8.657], [8.26, 3.402, 10.951], [11.239, 6.702, 11.131], [6.759, 7.817, 8.499], [10.773, 4.492, 5.498], [12.329, 11.323, 12.613], [2.342, 7.112, 4.718], [0.462, 3.13, 5.417], [13.023, 7.359, 14.143], [9.95, 4.396, 14.243], [2.206, 7.383, 0.52], [14.133, 9.322, 5.921], [3.147, 3.151, 13.642], [13.422, 3.845, 2.265], [3.32, 10.824, 3.072], [0.837, 0.066, 11.816], [12.089, 1.113, 8.02], [12.542, 14.036, 1.606], [8.714, 8.554, 4.24], [1.914, 1.103, 7.994], [5.274, 8.099, 12.534], [5.418, 3.574, 8.082], [6.291, 4.812, 0.269], [3.446, 1.984, 2.478], [6.228, 13.166, 2.851], [8.68, 10.713, 11.066], [13.554, 3.332, 12.517], [9.587, 1.548, 2.574], [10.527, 0.71, 12.466], [8.651, 12.53, 4.307], [0.697, 10.549, 10.004]]}}, "structure_relaxed_by_dft": {"cubic_cell_side_angstrom": 14.415, "positions_angstrom": {"As": [[5.978, 2.194, 3.268], [4.881, 0.277, 10.89], [11.611, 12.266, 5.832], [11.931, 0.271, 5.557], [2.777, 4.705, 3.096], [9.818, 3.777, 8.915], [5.826, 10.449, 5.351], [6.26, 4.474, 4.173], [14.132, 4.254, 9.006], [7.749, 1.661, 6.304], [12.195, 13.331, 9.523], [3.917, 11.743, 11.575], [6.237, 8.039, 5.002], [3.964, 4.237, 5.247], [9.016, 12.18, 0.628], [3.593, 9.342, 10.861], [0.409, 13.149, 0.946], [1.749, 3.708, 7.68], [4.224, 1.725, 4.97], [13.917, 6.403, 7.787], [5.356, 11.424, 13.571], [4.031, 10.518, 7.047], [8.44, 4.029, 6.845], [5.608, 7.931, 2.54], [11.467, 8.811, 6.222], [13.176, 6.293, 3.433], [10.557, 12.166, 8.061], [6.519, 11.77, 9.991], [0.064, 12.78, 8.803], [9.811, 6.276, 8.946], [1.081, 5.451, 10.727], [8.186, 0.465, 8.426], [8.065, 0.052, 11.978], [7.308, 1.484, 13.854]], "Ge": [[4.029, 9.358, 1.005], [0.946, 11.833, 2.921], [12.573, 4.786, 0.022], [9.51, 0.54, 4.983], [11.126, 7.55, 1.529], [1.562, 11.802, 12.33], [11.534, 6.402, 7.17], [4.739, 5.146, 9.992], [5.244, 9.848, 9.082], [7.744, 12.225, 12.95], [8.041, 10.936, 6.457], [14.061, 9.784, 3.269], [8.967, 6.504, 12.612], [0.162, 5.769, 5.462], [6.749, 6.557, 10.826], [8.255, 4.791, 1.916], [7.933, 14.3, 1.282], [2.722, 1.379, 10.402], [0.764, 7.629, 2.667], [2.89, 3.76, 11.07], [0.772, 1.634, 14.086], [0.103, 10.883, 14.243], [4.986, 5.552, 2.332], [13.93, 11.968, 6.551], [7.977, 7.338, 1.977], [11.077, 13.092, 14.113], [7.005, 12.773, 7.817], [6.487, 1.811, 9.656], [4.936, 1.07, 13.249]], "Te": [[4.111, 13.463, 0.342], [1.063, 13.38, 5.02], [11.632, 10.029, 2.487], [4.415, 13.083, 7.353], [2.822, 6.662, 8.946], [9.075, 8.639, 14.346], [11.165, 9.666, 8.675], [8.103, 3.445, 10.96], [11.241, 6.754, 11.14], [6.723, 7.858, 8.438], [10.839, 4.409, 5.583], [12.286, 11.204, 12.828], [2.397, 7.103, 4.739], [0.549, 3.198, 5.386], [13.018, 7.29, 14.027], [9.939, 4.473, 14.151], [2.207, 7.414, 0.538], [14.227, 9.372, 5.965], [3.161, 3.129, 13.629], [13.287, 3.889, 2.39], [3.295, 10.782, 3.202], [0.848, 0.042, 11.788], [12.109, 1.079, 8.05], [12.492, 14.058, 1.712], [8.756, 8.531, 4.269], [2.007, 1.101, 7.964], [5.156, 7.979, 12.51], [5.447, 3.538, 7.977], [6.225, 4.936, 0.117], [3.393, 1.989, 2.501], [6.189, 13.117, 2.868], [8.609, 10.587, 11.084], [13.632, 3.325, 12.568], [9.557, 1.571, 2.568], [10.555, 0.643, 12.465], [8.66, 12.534, 4.302], [0.756, 10.575, 10.041]]}}, "run_times": ["melt and quench on a learned NEP in LAMMPS, and an anneal on PET-MAD-S 1.6, 6 runs (100 atoms): 1,031 to 1,381 s each on 4 vCPUs (AMD EPYC).", "r²SCAN+rVV10 relaxation in VASP, 6 runs (100 atoms): 283 to 1,254 s each on 16 vCPUs (AMD EPYC, Intel Xeon).", "r²SCAN response to a field in VASP, with no result: 87 s on 16 vCPUs (AMD EPYC).", "r²SCAN+rVV10 elastic constants in VASP, 6 runs (100 atoms): 584 to 1,322 s each on 16 vCPUs (AMD EPYC, Intel Xeon).", "HSE06 levels in VASP, 4 runs (100 atoms): 204 to 287 s each on 16 vCPUs (AMD EPYC, Intel Xeon).", "r²SCAN optical spectrum in VASP, 4 runs (100 atoms): 515 to 742 s each on 16 vCPUs (AMD EPYC, Intel Xeon).", "r²SCAN response to a field in VASP, 3 runs (100 atoms): 2,438 to 4,072 s each on 16 vCPUs (AMD EPYC).", "r²SCAN+rVV10 force constants in VASP, 3 runs (100 atoms): 441 to 847 s each on 16 vCPUs (AMD EPYC, Intel Xeon)."]}